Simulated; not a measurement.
{"property": "adsorption energy", "adsorbate": "ZrCl4", "adsorbate_name": "zirconium tetrachloride", "adsorbate_formula": "Cl4Zr", "surface": "bare bixbyite Y₂O₃(111)", "series": ["Adsorption of compounds of Zr on bare bixbyite Y₂O₃(111), changing the ligands", "Adsorption of the compounds MCl4 on bare bixbyite Y₂O₃(111), changing the central atom M", "Adsorption of ZrCl4 on bare oxides, changing the oxide", "Adsorption of ZrCl4 on bixbyite Y₂O₃(111), changing how the surface is ended"], "definition": "The energy of the slab with one adsorbate, less those of the relaxed clean slab and the free adsorbate, so that a negative one means binding. It has no zero-point, thermal or spin–orbit term.", "method": "Plane-wave PAW DFT, with a dipole correction and Gaussian smearing of 0.01 eV, extrapolated to none. r²SCAN+rVV10 relaxed the slabs at a cutoff of 570 eV with the Γ point. rev-vdW-DF2, RPBE-D3, HSE06-D3 and ωB97M-V are self-consistent single points on those structures, at 510 eV (570 for ωB97M-V). D3 is the dftd3 library's, with zero damping for RPBE and Becke–Johnson damping for HSE06. The free adsorbate is in a box, at Γ. The DFT code's cutoffs are the middle of a smooth edge, and its single points have its search for lower electronic states. The slab's runs have no spin, and that with the adsorbate was tested for a magnetic state.", "slab": "The slab was cut from the bulk crystal, with 3 trilayers, of which the lowest is held. Its back is bare and relaxed. Its cell has 72 O and 48 Y, and one adsorbate on one side, which is 0.52 per nm².", "search": "The learned potential PET-MAD with D3 and another learned potential proposed poses from 208 starts and 48 further moves. DFT took a few steps in 10 trials, and went on to relax 4. The search was for the whole molecule, and didn't look for its reactions, whose products may lie much lower. Starts were put in contact, so a barrier may lie between the gas and a structure here.", "known_errors": "Against 25 measured energies of small molecules on bare MgO, TiO₂ and ZnO, r²SCAN+rVV10 passed our check. It missed them by 0.12 eV on average (20% of their mean), always binding too strongly, and changes between like cases by 0.08 eV (23%). The other methods' errors in the energies were 9% in rev-vdW-DF2, 17% in RPBE-D3, 24% in HSE06-D3 and 19% in ωB97M-V. None of those adsorbates had Cl or Zr, so this case counts as unchecked. In 76 adsorptions of molecules on silicon and, less often, its oxide and nitride, mostly weak ones, the mean differences from our values corrected to CCSD(T) were 8% (0.05 eV) for r²SCAN+rVV10, 10% for rev-vdW-DF2, 12% for ωB97M-V, 15% for RPBE-D3 and 17% for HSE06-D3. In 70 random cases, two searches that were at least as thorough as this one differed by over 0.05 eV in five (by up to 1.2 eV, or about 50%), and in a sixth only one of them found a minimum with the molecule whole. So a lower structure is missed in a few per cent or more. In 25 cases, 1.3 to 2 times the area moved the energy by 0.02 eV on average (1%), and 0.19 at most. In 27 cases on nine crystalline faces, a slab half as thick again moved it by 0.01 eV on average (1%) and 0.08 at most, but on rutile TiO₂(110) the thickness moved it by up to 0.3 eV (12%).", "adsorption_energy_eV": {"r²SCAN+rVV10": -3.91, "rev-vdW-DF2": -3.46, "RPBE-D3": -3.33, "HSE06-D3": -4.2, "ωB97M-V": -4.09}, "agreement": "The 5 functionals agree on the sign. They span 0.87 eV, or 22% of r²SCAN+rVV10's value.", "log10_of_the_desorption_rate_per_s": {"about": "Only an estimate, which takes the binding energy for the barrier. Its prefactor of 1e16 per second is assumed, and could be off by two or three powers of ten. Each 0.1 eV of error in the energy is about another, and r²SCAN+rVV10 mostly binds too strongly, so the true rate is probably higher, and may lie outside the range. A reaction may come first.", "150 °C": {"r²SCAN+rVV10": -31, "range_over_the_functionals": [-34, -24]}, "300 °C": {"r²SCAN+rVV10": -18, "range_over_the_functionals": [-21, -13]}}, "in_r²SCAN+rVV10": {"geometry": {"about": "A bond here is a distance within 0.4 Å of the sum of two covalent radii, or 0.3 Å with H.", "binding": "Its Zr is bonded to 1 O of the surface; 2 of its Cl are each bonded to 1 Y of the surface; 1 of its Cl is bonded to 2 Y of the surface.", "bonds_to_the_surface": {"adsorbate Zr (which had bonds to 4 Cl) to surface O (which had bonds to 3 Y)": {"ang": [1.88], "bond_index_ICOBI": [1.29]}, "adsorbate Cl (which had bonds to 1 Zr) to surface Y (which had bonds to 5 O)": {"ang": [2.87, 3.0, 3.16, 3.2], "bond_index_ICOBI": [0.29, 0.21, 0.16, 0.16]}}, "height_of_its_lowest_Cl_over_the_outermost_O_ang": 1.17, "its_most_changed_bonds_free_and_adsorbed_ang": {"Zr–Cl": [[2.324, 2.559], [2.323, 2.553], [2.323, 2.51], [2.323, 2.345]]}, "largest_move_in_the_slab_but_for_H_ang": {"O": 0.54}, "shortest_distance_to_its_periodic_images_ang": 10.67}, "parts_of_the_energy_eV": {"straining_the_slab": 1.82, "straining_the_adsorbate": 2.45, "joining_the_two_in_those_shapes": -8.18}, "rVV10's_term_within_the_whole_eV": -0.51, "bader_charges_e": {"net_on_the_adsorbate's_atoms": -0.4, "at_its_closest_bonds_before_and_after": {"adsorbate Zr (which had bonds to 4 Cl)": [2.35, 2.42], "surface O (which had bonds to 3 Y)": [-1.46, -1.29], "adsorbate Cl (which had bonds to 1 Zr)": [-0.59, -0.72], "surface Y (which had bonds to 5 O)": [2.19, 2.19]}}, "dipole_of_the_free_adsorbate_debye": 0.01, "shift_of_the_vacuum_level_on_adsorption_eV": 0.49, "vibrations": {"about": "Harmonic and unscaled. The slab is fixed but for atoms bonded to the adsorbate (unless 6.5 or more times as heavy as their partner), so some modes are partly the slab's. The zero-point change is with all of it fixed. The adsorbed list has only modes with over 12% of their kinetic energy on the adsorbate, so it may lack the Zr–O stretching against the surface, in which mostly the slab's lighter atom moves. Modes against the surface are rough, and those under 100 cm⁻¹ aren't listed.", "free_per_cm": [425, 423, 422, 373, 105, 104, 104], "adsorbed_per_cm": [713, 409, 323, 292, 283, 260, 228, 194, 191, 177, 168, 162, 135, 127, 110, 106], "change_of_zero_point_energy_on_adsorption_eV": 0.02}, "other_relaxed_structures": [{"binding": "Its Zr is bonded to 2 O of the surface; 2 of its Cl are each bonded to 1 Y of the surface; 1 of its Cl is bonded to 2 Y of the surface.", "closest_bonds": ["adsorbate Zr (which had bonds to 4 Cl) to surface O (which had bonds to 3 Y), 1.96 Å", "adsorbate Cl (which had bonds to 1 Zr) to surface Y (which had bonds to 5 O), 2.76 Å"], "energy_from_the_same_zero_eV": -3.69}, {"binding": "It is split into Cl3Zr (bonded to the surface's O and Y) and Cl (bonded to the surface's Y). Within the adsorbate 1 Zr–Cl bond opened. Within the slab 1 Y–O bond opened.", "energy_from_the_same_zero_eV": -3.78}], "structure": {"about": "In Å, from the slab's nearest atom, with z along the outward normal.", "cell_ang": [[14.966, 0.0, 0.0], [-7.483, 12.961, 0.0], [0.0, 0.0, 29.0]], "adsorbate": ["Zr 0.43 0.82 1.64", "Cl 2.84 0.06 1.26", "Cl -1.67 2.18 1.57", "Cl -0.04 -0.47 3.53", "Cl 1.55 3.06 1.10"], "nearest_atoms_of_the_slab": ["O 0.00 0.00 0.00", "Y -1.90 1.16 -1.10", "Y 1.79 1.09 -1.36", "O -0.02 2.44 -1.55", "Y 0.11 4.72 -1.24", "O 2.21 -1.01 -1.84", "Y 3.80 -2.40 -0.87", "O 3.68 2.05 -1.57", "O 2.27 5.45 -1.46", "O 1.93 -3.23 -0.08", "O -3.63 -0.10 -0.57", "Y 4.14 4.25 -1.31", "O -3.44 2.52 -1.72"]}}, "orbital_levels_from_the_vacuum_eV": {"about": "A thin slab's edges differ from a thick crystal's, and may be those of either face. An empty level within 1.2 eV of the vacuum is left out.", "r²SCAN+rVV10": {"clean_slab_over_the_whole_zone": {"highest_filled": -5.7, "lowest_empty": -2.19}, "free_adsorbate": {"highest_filled": -8.67, "lowest_empty": -3.37}, "with_the_adsorbate_on_the_mesh": {"highest_filled": -6.19, "lowest_empty": -3.53, "shares_of_those_on_the_adsorbate": [0.0, 0.95]}}, "HSE06": {"clean_slab_over_the_whole_zone": {"highest_filled": -6.37, "lowest_empty": -1.99}, "free_adsorbate": {"highest_filled": -9.3, "lowest_empty": -3.11}, "with_the_adsorbate_on_the_mesh": {"highest_filled": -6.87, "lowest_empty": -3.19, "shares_of_those_on_the_adsorbate": [0.0, 0.94]}}}, "runs_below": "They are those on the slab with its adsorbate, and any that ran out of memory. The references' had like inputs, and are left out with their warnings. The first steps were stopped after six on purpose, which the DFT code can call a failure.", "run_times": ["relaxations with a learned potential, and not DFT (125 atoms): 14 s on one shared H100.", "search for poses with the learned potential PET-MAD-S 1.6.0 and D3 (125 atoms): 880 s on 16 vCPUs (Intel Xeon).", "r²SCAN+rVV10 first steps from several poses in the DFT code, 3 runs (125 atoms): 297 to 868 s each on 8 vCPUs (AMD EPYC).", "r²SCAN+rVV10 relaxation, 2 runs (125 atoms): 66 to 201 s each on 8 vCPUs (AMD EPYC).", "r²SCAN+rVV10 forces at displaced structures, for vibrations, in the DFT code (125 atoms): 3,456 s on 8 vCPUs (AMD EPYC).", "r²SCAN+rVV10 single point, 3 runs (125 atoms): 152 to 266 s each on 16 vCPUs (AMD EPYC).", "rev-vdW-DF2 and RPBE single points (125 atoms): 84 s on 8 vCPUs (AMD EPYC).", "HSE06 single point (125 atoms): 20 s on one H200.", "ωB97M-V single point (125 atoms): 36 s on one H200."]}